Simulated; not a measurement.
{"material": "amorphous SiO₂/largely crystalline HfO₂ with an oxide layer of 50% Ga and 50% Li", "family": "dipole layers between amorphous silica and largely crystalline hafnia", "design": {"dopant": "Li", "codopant": "Ga", "share": 50}, "added_cations_1e14_per_cm2": {"Ga": 3.63, "Li": 3.63}, "method": "Learned potentials made this structure. NEP89 quenched the two films, and PET-MAD relaxed them, and then, with every mass set to 25 u, melted the middle of the stack at 5000 K, held it at 3200 K for 4.5 ps, cooled it to 1400 K in 9 ps and then to 100 K, and relaxed it. r²SCAN at 500 eV (PAW, Γ point, dipole correction) then relaxed it for up to 12 steps, towards 0.12 eV/Å. Atoms tagged 0 stayed where the potentials put them, and those tagged 2 moved as one body. The undoped stacks' and crystalline oxides' values were calculated beforehand in the DFT code, with the same PAW files. A threshold shift is the vacuum step of a blank, which is the same stack with a layer of HfO₂, less this stack's.", "check_against_measurements": "This method missed its check: for six elements, differences between mean shifts were 0.32 V off, where 0.25 was allowed and predicting no change gives 0.44. That supports a large change's direction, and not its size. The other quantities are unchecked. No measured shift was compared for Ga. No measured shift was compared for Li.", "limits": "There is no silicon channel, gate metal or fixed charge, and the layer was put at the interface by hand. The potentials have no explicit long-range electrostatics. PET-MAD's energies favour large dipoles more than r²SCAN's do, so it probably exaggerates differences between layers. The slab's free faces can set its gap. The melt's height is fixed by an assumed volume for each oxide, which the added thickness mostly repeats.", "note": "This is one small glass. Its step scatters from glass to glass by 0.6 to 1.2 V, depending on the layer, so only the mean of many is a prediction. A state's shares are as the DFT code divides it among the atoms, and another division would give other shares.", "zero_of_the_shifts": "The blank only adds HfO₂ to HfO₂, which should shift nothing, yet its vacuum step lies 0.26 ± 0.05 V from that of the stack with no layer, for an unknown cause. So the zero of these shifts is unsure by about that much, and those from the blank were mostly more negative than the measured ones.", "threshold_shift_of_all_cells_V": {"mean": -0.603, "standard_error": 0.082, "cells": 127, "mean_from_the_stack_with_no_layer": -0.336}, "r2SCAN": {"vacuum_step_hafnia_less_silica_eV": -0.785, "slab_gap_eV": 4.456, "highest_filled_state_shares": {"Si": 0.0, "O": 0.94, "Hf": 0.03, "Li": 0.0, "Ga": 0.02}, "lowest_empty_state_shares": {"Si": 0.0, "O": 0.39, "Hf": 0.61, "Li": 0.0, "Ga": 0.0}, "threshold_shift_V": -1.298, "largest_force_left_eV_per_angstrom": 0.101, "dopants": {"Ga": {"effective_coordination_number": 4.75, "oxygen_bond_angstrom": 1.903, "share_of_its_oxygens_on_Si": 0.35, "share_of_its_oxygens_on_Hf": 0.8}, "Li": {"effective_coordination_number": 3.05, "oxygen_bond_angstrom": 1.952, "share_of_its_oxygens_on_Si": 0.5, "share_of_its_oxygens_on_Hf": 0.67}}, "Si_O_Si_bridges": 40, "oxygens_on_one_Si": 16, "O_O_bonds": 0}, "structure_from_the_learned_potentials": {"cell_angstrom": [10.5, 10.5, 28.0], "elements": "Si Si Si O O Si O Si O O O O O Si O Si O Si O O O Si O O Si O O O O O Si Si Si O Si Si O Si O O O O Si O Si O O O O O Si Si O O O Si Si O O O Si O O Si O O O O O O O O Hf O O O Hf O O O O O O O O O O O Hf Hf O O O O Hf O Hf Hf Hf Hf Hf O O O O Hf O Hf O Hf Hf O O O O Hf O O Hf O Hf Hf Hf O O Hf Hf O Hf Hf O O O O Hf O O O O O O O O O Li O O Li O O O Ga O O Li Ga Li Ga Ga O", "tags": "1000001001111010101000100000111111001100000110100011111111101111011010001222122122122221111112211121212112121222112111222112211122122121112212211111111111111111", "positions_angstrom": [[3.384, 6.256, 12.042], [4.351, 6.326, 8.877], [2.448, 8.462, 8.028], [2.838, 4.144, 6.188], [7.627, 9.33, 5.33], [5.653, 1.527, 7.778], [5.06, 0.844, 9.108], [7.677, 0.293, 6.025], [6.146, 0.677, 6.458], [7.551, 2.133, 17.259], [6.617, 4.362, 12.633], [3.662, 6.298, 10.396], [5.862, 8.481, 13.045], [7.079, 5.138, 6.13], [7.164, 9.475, 10.978], [1.261, 4.443, 6.438], [2.238, 5.139, 12.325], [0.442, 7.311, 6.379], [4.617, 9.333, 10.765], [1.574, 8.473, 6.645], [0.241, 3.421, 5.637], [9.214, 2.897, 5.953], [5.318, 4.633, 15.038], [8.537, 1.519, 5.294], [8.112, 7.9, 5.96], [5.745, 7.101, 8.719], [7.882, 7.853, 7.581], [10.353, 6.924, 7.83], [8.727, 2.145, 12.393], [9.453, 10.297, 11.83], [0.008, 7.676, 9.259], [8.698, 9.032, 11.162], [5.934, 5.35, 13.678], [0.034, 6.46, 10.347], [7.291, 6.694, 8.57], [4.309, 4.074, 6.867], [5.574, 0.562, 12.521], [9.106, 6.261, 11.176], [3.362, 9.729, 8.376], [4.557, 2.524, 7.179], [8.149, 4.062, 5.569], [8.451, 0.153, 7.442], [8.473, 1.536, 8.311], [9.397, 8.76, 9.71], [3.932, 10.394, 9.755], [7.405, 5.312, 7.722], [1.44, 8.398, 9.298], [3.285, 7.091, 7.942], [7.002, 2.208, 8.381], [9.685, 7.836, 5.526], [5.792, 9.55, 11.876], [9.605, 1.346, 11.34], [7.965, 6.39, 9.994], [2.882, 7.618, 12.826], [6.79, 2.229, 14.365], [5.86, 0.964, 14.08], [3.004, 2.108, 14.529], [9.166, 1.467, 9.765], [2.722, 3.632, 15.008], [4.376, 4.826, 8.301], [2.868, 7.678, 14.473], [4.753, 5.977, 12.807], [2.877, 6.124, 15.059], [1.96, 1.065, 11.953], [0.984, 4.418, 8.058], [2.812, 0.677, 10.621], [2.803, 2.08, 12.92], [9.368, 2.627, 7.551], [0.655, 1.839, 11.303], [7.318, 6.586, 5.396], [1.026, 5.926, 5.8], [5.529, 4.662, 5.941], [1.341, 10.099, 18.6], [3.89, 6.397, 20.884], [6.377, 1.151, 22.643], [3.89, 9.897, 20.885], [3.847, 5.016, 16.647], [6.419, 6.398, 20.686], [1.172, 6.393, 20.707], [5.211, 4.786, 18.971], [6.376, 4.649, 22.64], [3.578, 1.144, 22.703], [5.318, 0.928, 18.93], [8.817, 8.145, 22.706], [1.132, 4.644, 22.663], [6.377, 8.154, 22.636], [9.146, 2.89, 20.891], [8.388, 10.097, 17.912], [6.607, 9.65, 18.626], [6.286, 8.348, 15.024], [2.839, 6.846, 17.685], [10.113, 6.671, 17.126], [2.522, 1.481, 18.352], [6.419, 9.904, 20.682], [2.429, 6.394, 22.286], [2.124, 1.116, 15.468], [1.071, 6.297, 18.474], [6.431, 6.282, 18.471], [10.264, 1.142, 21.186], [9.307, 1.196, 17.012], [7.67, 9.896, 22.271], [5.272, 6.681, 16.826], [1.173, 9.896, 20.705], [5.202, 8.091, 19.03], [10.464, 2.781, 16.969], [2.428, 2.893, 22.286], [4.811, 3.003, 16.975], [10.261, 4.642, 21.189], [0.247, 9.907, 16.938], [7.67, 6.395, 22.273], [2.428, 9.895, 22.287], [9.146, 9.893, 20.889], [0.272, 8.251, 19.006], [3.066, 9.684, 17.665], [6.421, 2.894, 20.683], [1.09, 2.996, 18.512], [7.542, 5.182, 17.081], [7.757, 7.847, 18.666], [7.669, 2.892, 22.272], [3.577, 8.145, 22.702], [5.008, 4.647, 21.167], [6.803, 3.472, 16.032], [8.896, 6.002, 15.569], [1.174, 2.889, 20.704], [3.892, 2.896, 20.887], [0.83, 10.235, 14.884], [4.174, 0.992, 17.316], [1.52, 8.393, 14.954], [5.007, 8.148, 21.165], [5.009, 1.147, 21.166], [1.426, 10.441, 12.957], [1.133, 8.146, 22.663], [8.816, 4.642, 22.704], [8.207, 7.99, 15.895], [10.262, 8.145, 21.188], [9.596, 0.702, 15.077], [10.479, 1.134, 19.012], [8.897, 7.661, 12.023], [1.133, 1.146, 22.663], [8.819, 1.141, 22.705], [4.159, 8.359, 15.198], [9.147, 6.394, 20.894], [3.576, 4.646, 22.701], [5.526, 9.647, 16.914], [8.309, 0.966, 13.885], [9.263, 4.906, 11.941], [6.984, 6.455, 14.334], [6.006, 2.883, 18.817], [2.254, 4.473, 17.775], [8.358, 4.125, 14.849], [0.041, 4.664, 19.13], [8.272, 3.798, 13.015], [6.768, 10.268, 14.672], [4.447, 1.309, 14.888], [1.508, 5.278, 9.686], [4.108, 8.176, 17.337], [0.221, 3.012, 8.854], [1.672, 4.999, 14.095], [9.229, 8.371, 17.557], [0.043, 5.575, 14.558]]}, "structure_after_r2SCAN": {"cell_angstrom": [10.5, 10.5, 28.0], "elements": "Si Si Si O O Si O Si O O O O O Si O Si O Si O O O Si O O Si O O O O O Si Si Si O Si Si O Si O O O O Si O Si O O O O O Si Si O O O Si Si O O O Si O O Si O O O O O O O O Hf O O O Hf O O O O O O O O O O O Hf Hf O O O O Hf O Hf Hf Hf Hf Hf O O O O Hf O Hf O Hf Hf O O O O Hf O O Hf O Hf Hf Hf O O Hf Hf O Hf Hf O O O O Hf O O O O O O O O O Li O O Li O O O Ga O O Li Ga Li Ga Ga O", "tags": "1000001001111010101000100000111111001100000110100011111111101111011010001222122122122221111112211121212112121222112111222112211122122121112212211111111111111111", "positions_angstrom": [[3.4, 6.171, 11.968], [4.351, 6.326, 8.877], [2.448, 8.462, 8.028], [2.838, 4.144, 6.188], [7.627, 9.33, 5.33], [5.653, 1.527, 7.778], [5.134, 0.792, 9.094], [7.677, 0.293, 6.025], [6.146, 0.677, 6.458], [7.698, 2.096, 17.088], [6.611, 4.246, 12.46], [3.645, 6.271, 10.346], [5.871, 8.362, 12.888], [7.079, 5.138, 6.13], [7.198, 9.436, 10.899], [1.261, 4.443, 6.438], [2.293, 5.015, 12.208], [0.442, 7.311, 6.379], [4.615, 9.257, 10.681], [1.574, 8.473, 6.645], [0.241, 3.421, 5.637], [9.214, 2.897, 5.953], [5.42, 4.581, 14.906], [8.537, 1.519, 5.294], [8.112, 7.9, 5.96], [5.745, 7.101, 8.719], [7.882, 7.853, 7.581], [10.353, 6.924, 7.83], [8.734, 2.072, 12.278], [9.492, 10.239, 11.809], [0.039, 7.662, 9.253], [8.723, 8.988, 11.124], [5.989, 5.265, 13.514], [0.074, 6.449, 10.334], [7.291, 6.694, 8.57], [4.309, 4.074, 6.867], [5.567, 0.487, 12.379], [9.142, 6.238, 11.137], [3.362, 9.729, 8.376], [4.557, 2.524, 7.179], [8.149, 4.062, 5.569], [8.451, 0.153, 7.442], [8.473, 1.536, 8.311], [9.422, 8.743, 9.677], [3.982, 10.371, 9.71], [7.405, 5.312, 7.722], [1.454, 8.408, 9.3], [3.285, 7.091, 7.942], [7.002, 2.208, 8.381], [9.685, 7.836, 5.526], [5.808, 9.471, 11.767], [9.653, 1.274, 11.28], [7.982, 6.402, 9.98], [2.885, 7.531, 12.706], [6.828, 2.144, 14.215], [5.912, 0.873, 13.925], [3.065, 2.018, 14.369], [9.213, 1.394, 9.718], [2.837, 3.524, 14.883], [4.376, 4.826, 8.301], [2.897, 7.589, 14.348], [4.786, 5.908, 12.698], [2.969, 6.045, 14.935], [2.027, 1.03, 11.816], [0.984, 4.418, 8.058], [2.873, 0.734, 10.479], [2.871, 2.038, 12.767], [9.368, 2.627, 7.551], [0.688, 1.792, 11.235], [7.318, 6.586, 5.396], [1.026, 5.926, 5.8], [5.529, 4.662, 5.941], [1.458, 10.063, 18.314], [4.039, 6.353, 20.572], [6.526, 1.106, 22.331], [4.039, 9.852, 20.573], [4.058, 4.973, 16.581], [6.569, 6.353, 20.374], [1.322, 6.349, 20.395], [5.246, 4.837, 18.511], [6.526, 4.604, 22.328], [3.727, 1.099, 22.392], [5.461, 0.877, 18.669], [8.966, 8.101, 22.394], [1.281, 4.599, 22.351], [6.526, 8.109, 22.324], [9.296, 2.846, 20.58], [8.522, 10.051, 17.612], [6.754, 9.636, 18.334], [6.364, 8.23, 14.843], [3.052, 6.774, 17.511], [10.246, 6.629, 16.85], [2.628, 1.432, 18.076], [6.568, 9.86, 20.37], [2.578, 6.35, 21.974], [2.154, 1.0, 15.235], [1.215, 6.242, 18.186], [6.626, 6.297, 18.178], [10.414, 1.098, 20.874], [9.434, 1.167, 16.747], [7.819, 9.851, 21.959], [5.516, 6.769, 16.513], [1.323, 9.851, 20.394], [5.368, 8.063, 18.743], [10.606, 2.743, 16.641], [2.578, 2.848, 21.974], [4.976, 2.891, 16.783], [10.411, 4.598, 20.877], [0.348, 9.838, 16.672], [7.819, 6.35, 21.961], [2.578, 9.85, 21.975], [9.295, 9.849, 20.578], [0.418, 8.201, 18.718], [3.183, 9.623, 17.442], [6.571, 2.849, 20.372], [1.203, 2.953, 18.203], [7.692, 5.127, 16.855], [7.929, 7.827, 18.387], [7.819, 2.847, 21.96], [3.726, 8.1, 22.391], [5.157, 4.602, 20.855], [6.916, 3.399, 15.847], [9.007, 5.933, 15.327], [1.323, 2.844, 20.392], [4.042, 2.851, 20.576], [0.876, 10.123, 14.623], [4.294, 0.927, 17.075], [1.524, 8.276, 14.8], [5.156, 8.104, 20.853], [5.158, 1.102, 20.854], [1.562, 10.318, 12.733], [1.282, 8.101, 22.352], [8.965, 4.597, 22.392], [8.332, 7.934, 15.618], [10.412, 8.1, 20.876], [9.678, 0.633, 14.819], [10.588, 1.104, 18.704], [8.935, 7.629, 12.001], [1.282, 1.102, 22.351], [8.968, 1.097, 22.393], [4.179, 8.335, 15.017], [9.296, 6.35, 20.582], [3.725, 4.602, 22.389], [5.644, 9.643, 16.653], [8.342, 0.81, 13.687], [9.283, 4.847, 11.825], [7.085, 6.36, 14.098], [6.155, 2.762, 18.508], [2.365, 4.438, 17.519], [8.442, 4.042, 14.651], [0.156, 4.622, 18.82], [8.278, 3.718, 12.844], [6.847, 10.168, 14.443], [4.499, 1.206, 14.735], [1.53, 5.189, 9.776], [4.238, 8.149, 17.077], [0.251, 2.98, 8.823], [1.792, 4.87, 14.006], [9.39, 8.343, 17.245], [0.149, 5.466, 14.352]]}, "run_times": ["melt and quench of 2 cells with the learned potential PET-MAD, 64 runs (160 atoms): 3,092 to 6,317 s each on 4 vCPUs (AMD EPYC, Intel Xeon).", "r²SCAN relaxation, 128 runs (160 atoms): 94 to 675 s each on 16 vCPUs (AMD EPYC, Intel Xeon).", "HSE06 single point, 4 runs (160 atoms): 408 to 799 s each on 16 vCPUs (AMD EPYC, Intel Xeon)."]}